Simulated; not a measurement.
{"formula": "AgCuCdGeSe4", "space_group": "I-4", "property": "Pockels effect", "method": {"name": "r²SCAN perturbation theory for χ⁽²⁾, the Raman tensors and the Born charges, and r²SCAN+rVV10 finite displacements for the vibrations at Γ, in a clamped cell at 0 K and at low optical frequency", "program": "The DFT code, with our own scripts for combining those by Veithen, Gonze and Ghosez's formula", "known_error": "The error of these figures isn't known, since our tests against measurement counted no such run."}, "notes": ["Copper's filled 3d levels lie too high in r²SCAN, which often makes the gap far too narrow, so the electrons' response may be several times too large.", "The remaining notes are on the crystal's structure and ground state.", "r²SCAN+rVV10 puts Cu's and Ag's filled d levels too high, so such a compound's gap is typically 0.6 to 1.1 eV too narrow, and can close."], "caution": "Some of these results are doubtful; see the notes after them.", "structure": {"cell": {"a": 5.863, "c": 11.303}, "sites": [["Ag", "2a", 0, 0, 0], ["Cu", "2b", 0, 0, 0.5], ["Cd", "2c", 0, 0.5, 0.25], ["Ge", "2d", 0, 0.5, 0.75], ["Se", "8g", 0.2134, 0.2544, 0.6222]], "relaxed_in": "r²SCAN+rVV10", "starting_structure": "a calculated one from the Open Quantum Materials Database"}, "values": {"largest_r_pm_per_V": null, "largest_n3r_pm_per_V": null, "largest_n3r_over_the_permittivity_along_the_field_pm_per_V": null}, "ground_state": {"method": "r²SCAN+rVV10", "program": "dft", "energy_above_hull_meV_per_atom": 13, "magnetic_order": "none"}, "notes_on_the_results": {"notes": ["This run failed a check, so its figures are only in these notes, as calculated, and aren't given as values. In r²SCAN+rVV10 the gap is only 0.13 eV, under our limit of 0.3 eV, below which a response of third order may be far off. In r²SCAN+rVV10 the least direct gap is only 0.13 eV, under our limit of 0.7 eV, below which a response of third order depends strongly on the gap, and may not be converged. In r²SCAN+rVV10 the least direct gap is only 0.13 eV, under our limit of 0.3 eV, below which the response to a field may not be converged.", "The electrons' response keeps r²SCAN's own gap, which is about 0.2 eV on its k-mesh, though a mesh can miss the band edges. The cell is clamped, as above its acoustic resonances, so the part that a piezoelectric strain adds is left out.", "r in pm/V, with its electrons' and its ions' parts in brackets, and x, y and z along a, b and c: r₆₃ = −11.0 (−9.20, −1.80), r₄₁ = −9.32 (−9.06, −0.25), r₁₃ = −2.39 (−2.75, +0.35), r₅₁ = −2.22 (−2.71, +0.49), and symmetry gives the rest.", "The largest coefficient for any polarisation of the light and direction of the field is 11.8 pm/V, for light polarised at θ = 61° from z and φ = 39° from x, and a field at θ = 43° from z and φ = 38° from x. The clamped permittivity along that field is 14.2.", "Of that coefficient, taken as positive, the electrons give +10.8 pm/V and the ions +1.01. The ions' largest parts come from the vibrations at 251 cm⁻¹ (−0.73 pm/V, with its kinetic energy 57% on Ge and 43% on Se), 190 cm⁻¹ (+0.57 pm/V, with 58% on Se and 34% on Cu) and 134 cm⁻¹ (+0.49 pm/V, with 39% on Cu, 30% on Se and 25% on Ag).", "The electrons' refractive index n at low frequency is 3.385 for light polarised across c and 3.411 along it. A field E changes the refractive index n by −n³rE/2.", "The product n³r reaches 462 pm/V, for about the same light and field as r.", "The ratio of n³r to the clamped permittivity along the field reaches 32.8 pm/V, for light polarised at θ = 66° from z and φ = 39° from x, and a field at θ = 33° from z and φ = 38° from x. There n is 3.389, the clamped permittivity is 13.9, and r is 11.8 pm/V, of which the electrons give +10.5 pm/V and the ions +1.23. The ions' largest parts come from the vibrations at 134 cm⁻¹ (+0.62 pm/V, with its kinetic energy 39% on Cu, 30% on Se and 25% on Ag) and 251 cm⁻¹ (−0.51 pm/V, with 57% on Ge and 43% on Se)."]}, "run_times": {"this_property": ["r²SCAN DFPT Raman tensors and χ⁽²⁾ with their ground state (8 atoms, 4×4×4 k-mesh, 8×8×8 k-mesh for the density and further k-points of its own for the field's response): 19 min on 16 vCPUs (AMD EPYC).", "r²SCAN+rVV10 finite-difference Γ-point phonons with their ground state (8 atoms, 200 k-points): 2.8 min on 16 vCPUs (AMD EPYC).", "r²SCAN DFPT permittivity and Born charges with their ground state (8 atoms, 200 k-points, 8×8×8 k-mesh for the density and further k-points of its own for the field's response): 3.0 min on 16 vCPUs (AMD EPYC).", "Together these used 6.6 vCPU-hours."]}}